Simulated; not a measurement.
{"formula": "Cu2ZnSnSe4", "space_group": "I-42m", "property": "relaxed structure and ground state", "method": {"name": "HSEsol", "program": "dft", "in_general": "The crystal is relaxed with density functional theory in a plane-wave PAW code, using HSEsol, a hybrid of PBEsol with a quarter of exact exchange at short range, with spin. DFT starts from a learned potential's guess (PET-MAD or PET-OMat) where that lies near the starting structure, and from the starting structure too where the guess goes far. A few collinear magnetic orders are tried wherever a moment survives, and the relaxation keeps the starting symmetry unless such an order lowers it. All this is at 0 K, for perfectly ordered crystals, without zero-point energy, spin–orbit coupling, a Hubbard U or long-range dispersion forces. Here r²SCAN relaxes each crystal first and searches its magnetic orders. HSEsol then relaxes it again on a coarser k-mesh, and its energy is corrected to the usual mesh by the change that r²SCAN shows between the two. In HSE06, where we tested it, that leaves an error of about 2 meV per atom in an insulator, and up to 20 in a metal. Where both functionals give a crystal no moments and a gap of over 0.15 eV, and r²SCAN shows that the coarser mesh displaces its structure, that is corrected in the same way.", "caveats": ["HSEsol keeps HSE06's screening length, which HSE06's authors chose partly by its agreement with 13 solids' measured band gaps, and this crystal may have been among them."]}, "values": {"volume_Å3_per_atom": 22.59, "density_g_per_cm3": 5.76, "formation_energy_eV_per_atom": -0.522, "band_gap_eV": 0.68, "least_direct_gap_eV": 0.68, "magnetic_order": "none"}, "structure": {"cell": {"a": 5.644, "c": 11.346}, "sites": [["Cu", "4d", 0, 0.5, 0.25], ["Zn", "2a", 0, 0, 0], ["Sn", "2b", 0, 0, 0.5], ["Se", "8i", 0.2431, 0.2431, 0.1328]], "relaxed_in": "HSEsol", "starting_structure": "a calculated one from the Materials Project", "before_relaxation": {"space_group": "I-42m", "cell": {"a": 5.758, "c": 11.521}, "sites": [["Cu", "4d", 0, 0.5, 0.25], ["Zn", "2a", 0, 0, 0], ["Sn", "2b", 0, 0, 0.5], ["Se", "8i", 0.2409, 0.2409, 0.1352]]}}, "notes_on_the_results": {"notes": ["Relaxed Cu₂ZnSnSe₄: space group I-42m, 8 atoms in the primitive cell, 22.59 Å³ per atom, 5.76 g/cm³", "Neighbours: Cu has 4 Se at 2.40 Å [CuSe₄ tetrahedron]. Zn has 4 Se at 2.46 Å [ZnSe₄ tetrahedron, angles 104 to 112°]. Sn has 4 Se at 2.54 Å [SnSe₄ tetrahedron]. Se has 2 Cu at 2.40 Å, 1 Zn at 2.46 Å and 1 Sn at 2.54 Å. The shortest Cu–Cu distance is 3.99 Å and Zn–Sn 3.99 Å.", "Formation energy: −0.522 eV per atom, from fcc Cu (space group Fm-3m), hcp Zn (space group P6_3/mmc), grey Sn (space group Fd-3m) and trigonal Se (space group P3_121).", "Magnetism: no moments. No lower state with moments came from a search in r²SCAN, or from a start with high spins in HSEsol.", "r²SCAN had relaxed the crystal to 23.10 Å³ per atom.", "Band gap (HSEsol): 0.68 eV, direct, at Γ. On this structure r²SCAN's gap is 0.06 eV, and direct."], "on_the_method": {"caveats": ["This is the stannite ordering. Neutron studies find the kesterite ordering, with Cu and Zn partly mixed."]}}, "run_times": {"this_calculation": ["r²SCAN single point, 7 runs (8 atoms): from 5 s (75 k-points) to 26 s (432 k-points) on 4 vCPUs, summing to 1.7 min.", "r²SCAN relaxation (8 atoms, 200 k-points, 4 steps): 25 s on 4 vCPUs (AMD EPYC).", "HSEsol single point, 5 runs (8 atoms, 75 k-points): from 27 s to 2.6 min (spin-polarised) on 16 vCPUs, summing to 7.3 min.", "PBEsol+U single point (8 atoms, 16 k-points, spin-polarised): 10 s on 4 vCPUs (AMD EPYC).", "HSEsol relaxation (8 atoms, 75 k-points, 5 steps): 2.9 min on 16 vCPUs (Intel Xeon).", "r²SCAN single point with band energies, 3 runs (8 atoms, 245 k-points): from 8 s (bands at 3 k-points) to 21 s (bands at 114 k-points) on 4 vCPUs (AMD EPYC), summing to 37 s.", "HSEsol single point with band energies, 2 runs (8 atoms, 75 k-points): 46 s (bands at 1 k-point) and 46 s (bands at 3 k-points) on 16 vCPUs (AMD EPYC).", "Together these used 3.3 vCPU-hours."]}}